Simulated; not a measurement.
{"formula": "MnICl", "space_group": "P2_1/c", "property": "relaxed structure and formation energy", "method": {"name": "r²SCAN+U+rVV10 (U = 1.7 eV on Mn)", "program": "dft", "known_error": "On oxides and halides with a U in our tests, it missed measured formation enthalpies by 0.03 eV per atom and volumes by 2% on average. Its competing phases and elements may have used any of our builds. Put on one zero, their energies agreed within 0.13 meV per atom in nine of ten, but about one magnetic run in fifty ended in another state."}, "notes": ["A learned potential took the relaxation's first steps, and DFT finished it. No distortion of lower symmetry was looked for, except any that an order of spins or orbitals brings, so the crystal may be unstable against one.", "The values with spin–orbit coupling rest on a further run, with no atom moved and the spins started along c. All the others leave it out.", "The hull is built from a list of measured and predicted phases of these elements, in the same method. Most of those were relaxed by a learned potential and then loosely by DFT, which in a few left the potential's cell as it was.", "The energies of the metals with a U, and of O₂, F₂ and Cl₂, each have a shift that is fitted to measured formation enthalpies.", "The formation energy is relative to Mn's fitted energy, solid I₂ and Cl₂'s fitted energy.", "Our list of phases has no other structure of this formula, so none was compared.", "Its gap is called direct or indirect in the zone of the magnetic cell, which is twice as large as the crystal's primitive cell and folds its bands.", "In our tests on five chlorides and bromides, the gap in r²SCAN with a U was up to 1.5 eV too narrow.", "r²SCAN+U+rVV10 can choose the wrong magnetic order, or give one to a crystal that really has none."], "values": {"formation_energy_eV_per_atom": -1.223, "energy_above_hull_meV_per_atom": 19, "band_gap_eV": 3.17, "gap_is_direct": false, "least_direct_gap_eV": 3.19, "density_g_per_cm3": 4.09, "volume_Å3_per_atom": 29.41, "magnetic_order": "antiferromagnetic", "kind_of_order_is_decided_in_this_method": true, "net_moment_μB_per_formula_unit": 0.0, "formation_energy_with_spin_orbit_eV_per_atom": -1.213, "band_gap_with_spin_orbit_eV": 3.09, "dimensions_of_bonding": 2, "is_polar": false, "nearest_neighbours_Å": {"Mn–Cl": 2.56, "Mn–I": 2.88}, "neighbours": {"Mn": "3 Cl (1 at 2.56, 1 at 2.57 and 1 at 2.58 Å) and 3 I (1 at 2.88, 1 at 2.89 and 1 at 2.91 Å) [MnCl₃I₃ octahedron, angles 85 to 97°]", "I": "3 Mn (1 at 2.88, 1 at 2.89 and 1 at 2.91 Å)", "Cl": "3 Mn (1 at 2.56, 1 at 2.57 and 1 at 2.58 Å)"}, "shortest_distances_of_other_pairs_Å": {"Mn–Mn": 3.79}, "lowest_mixture_of_other_formulas": [{"formula": "MnCl2", "space_group": "R-3m", "share_of_atoms": 0.5, "formation_energy_eV_per_atom": -1.635, "structure_is_from": "the Materials Project"}, {"formula": "MnI2", "space_group": "P-3m1", "share_of_atoms": 0.5, "formation_energy_eV_per_atom": -0.848, "structure_is_from": "the Materials Project"}], "energy_above_that_mixture_meV_per_atom": 19}, "structure": {"cell": {"a": 6.739, "b": 7.774, "c": 6.783, "beta": 96.7}, "sites": [["Mn", "4e", 0.0067, 0.1255, 0.2403], ["I", "4e", 0.2687, 0.1141, 0.6127], ["Cl", "4e", 0.1886, 0.6325, 0.6064]], "relaxed_in": "r²SCAN+U+rVV10 (U = 1.7 eV on Mn)", "before_relaxation": {"source": "a calculated one from the Alexandria database", "space_group": "P2_1/c", "cell": {"a": 7.701, "b": 7.827, "c": 6.792, "beta": 105.83}, "sites": [["Mn", "4e", 0.0084, 0.1263, 0.2418], ["I", "4e", 0.2428, 0.1113, 0.6551], ["Cl", "4e", 0.1676, 0.6327, 0.6382]]}}, "notes_on_the_results": {"notes": ["Through its 3 I and 3 Cl, Mn shares edges with 6 Mn.", "The strongest bonds, judged by their lengths, form layers, and the shortest contact between those is I–Cl at 3.92 Å.", "Occupations of the d shells' natural orbitals, out of 1 for each spin, with U = 1.7 eV on Mn: Mn, majority 1.00 × 5 and minority 0.11, 0.09, 0.02 × 3."]}, "run_times": {"relaxation_and_ground_state": ["The learned potential PET-OMat, first guess at the structure, which DFT may not use (12 atoms): 7 s on 4 vCPUs (Intel Xeon).", "r²SCAN+U+rVV10 single point, 7 runs (12 atoms, spin-polarised): from 11 s (24 k-points, light settings) to 17 s (3×3×3 k-mesh, light settings) on 4 vCPUs (Intel Xeon), summing to 97 s.", "r²SCAN+U+rVV10 single point, 16 runs (spin-polarised, light settings): from 5 s (24 atoms, 12 k-points) to 13 s (24 atoms, 30 k-points) on 16 vCPUs, summing to 2.2 min.", "r²SCAN+U+rVV10 relaxation, 6 runs (spin-polarised): from 8 s (12 atoms, 36 k-points, 2 steps) to 43 s (12 atoms, 128 k-points, 3 steps) on 16 vCPUs, summing to 2.3 min.", "r²SCAN+U+rVV10 single point with band energies, 6 runs (24 atoms, spin-polarised): from 11 s (12 k-points, bands at 10 k-points) to 92 s (64 k-points, bands at 60 k-points) on 16 vCPUs, summing to 5.3 min.", "r²SCAN+U+rVV10+SOC single point with band energies (24 atoms, 12 k-points, bands at 10 k-points): 30 s on 16 vCPUs (AMD EPYC).", "Together these used 2.8 vCPU-hours."]}}